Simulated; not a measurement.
{"formula": "C17H18N2O3", "space_group": "P-1", "property": "Bader charges", "method": {"name": "r²SCAN+rVV10, with Bader's analysis of the density", "program": "our DFT code", "known_error": "In our tests on over 100 crystals, our DFT code's and VASP's mean charges of an element differed by 0.01 e in the median, and by about 0.3 e at most, in perchlorates, where our DFT code's match a calculation with all the electrons."}, "notes": ["Sites are numbered by element in the order of the structure's list, and are given only where an element's atoms differ by 0.05 e or more.", "A Bader charge is not an oxidation state: in a salt it's usually smaller, and in an alloy it also counts how the atoms share the space.", "Our own script averages the atoms' charges, and gives any maximum of the density on a bond between two like atoms of a non-metal or metalloid to those atoms.", "The remaining notes are on the crystal's structure and ground state.", "In a crystal of molecules, the gap in r²SCAN+rVV10 was typically 35 to 45% narrower than by G₀W₀ in our tests."], "structure": {"cell": {"a": 5.539, "b": 10.16, "c": 12.695, "alpha": 86.78, "beta": 78.34, "gamma": 85.3}, "sites": [["C", "2i", 0.0127, 0.2044, 0.3425], ["C", "2i", 0.0089, 0.9899, 0.7734], ["C", "2i", 0.0831, 0.7146, 0.5723], ["C", "2i", 0.1029, 0.8897, 0.2841], ["C", "2i", 0.1245, 0.8924, 0.687], ["C", "2i", 0.1518, 0.5313, 0.2122], ["C", "2i", 0.1923, 0.0713, 0.1419], ["C", "2i", 0.192, 0.4621, 0.1193], ["C", "2i", 0.1958, 0.0386, 0.8334], ["C", "2i", 0.3243, 0.7254, 0.5149], ["C", "2i", 0.328, 0.5203, 0.2781], ["C", "2i", 0.3653, 0.902, 0.6282], ["C", "2i", 0.4081, 0.381, 0.0923], ["C", "2i", 0.4399, 0.6397, 0.4248], ["C", "2i", 0.4179, 0.6333, 0.8421], ["C", "2i", 0.4648, 0.8195, 0.5447], ["C", "2i", 0.4569, 0.5634, 0.7492], ["H", "2i", 0.0446, 0.1616, 0.6631], ["H", "2i", 0.0305, 0.3593, 0.4467], ["H", "2i", -0.016, 0.5948, 0.2342], ["H", "2i", 0.1122, 0.1551, 0.0994], ["H", "2i", 0.0576, 0.4714, 0.068], ["H", "2i", 0.0979, 0.6316, 0.3897], ["H", "2i", 0.1001, 0.1099, 0.8917], ["H", "2i", 0.1987, 0.2178, 0.2989], ["H", "2i", 0.205, 0.8215, 0.2245], ["H", "2i", 0.2276, 0.9188, 0.3338], ["H", "2i", 0.2752, -0.0019, 0.0831], ["H", "2i", 0.3402, 0.1049, 0.1762], ["H", "2i", 0.2775, 0.9573, 0.8776], ["H", "2i", 0.2535, 0.6989, 0.8643], ["H", "2i", 0.3437, 0.0893, 0.7808], ["H", "2i", 0.3225, 0.5732, 0.6981], ["H", "2i", 0.3475, 0.1717, 0.499], ["H", "2i", 0.4779, 0.9757, 0.6478], ["O", "2i", 0.3047, 0.3301, 0.9333], ["O", "2i", 0.3353, 0.3844, 0.6005], ["O", "2i", 0.3622, 0.7676, 0.0252], ["N", "2i", 0.2749, 0.5928, 0.3708], ["N", "2i", 0.453, 0.3097, 0.9936]], "relaxed_in": "r²SCAN+rVV10", "starting_structure": "a measured one from the Crystallography Open Database"}, "values": {"mean_charges_e": {"C": 0.12, "H": 0.07, "O": -0.74, "N": -0.48}, "charges_of_unlike_sites_e": {"C1": -0.04, "C2": 0.1, "C3": -0.06, "C4": -0.03, "C5": -0.02, "C6": 0.0, "C7": -0.02, "C8": 0.01, "C9": -0.02, "C10": -0.04, "C11": 0.41, "C12": -0.04, "C13": 0.23, "C14": 1.49, "C15": 0.0, "C16": -0.03, "C17": 0.02, "H1": -0.01, "H2": 0.06, "H3": 0.11, "H4": -0.01, "H5": 0.1, "H6": 0.46, "H7": 0.04, "H8": 0.06, "H9": 0.04, "H10": -0.01, "H11": 0.04, "H12": 0.0, "H13": 0.01, "H14": 0.1, "H15": 0.0, "H16": 0.11, "H17": 0.07, "H18": 0.05, "O1": -0.5, "O2": -1.24, "O3": -0.5, "N1": -1.31, "N2": 0.34}, "mean_basin_volumes_Å3": {"C": 9.6, "H": 6.1, "O": 17.4, "N": 10.0}}, "ground_state": {"method": "r²SCAN+rVV10", "program": "our DFT code", "energy_above_hull_meV_per_atom": 229, "magnetic_order": "none"}, "notes_on_the_results": {"notes": ["The remaining notes are on the crystal's structure and ground state.", "Its volume ends 8% smaller than in the measured structure from which it began. The calculation leaves out thermal and zero-point expansion."]}, "run_times": {"this_property": ["Our DFT code, r²SCAN+rVV10 single point with Bader charges (80 atoms, 64 k-points): 39 s on 16 vCPUs (AMD EPYC)."]}}